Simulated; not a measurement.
{"material": "amorphous Ge₃₂Se₄₄S₂₄", "nominal_atomic_percent": {"Ge": 32.0, "S": 24.0, "Se": 44.0}, "how_its_cells_were_made": "A learned potential (a NEP) cooled 6 melts of about 100 atoms (starting temperature 1200 K) at 0.7 K/ps, under 0.3 GPa, and another, PET-MAD, annealed them. VASP, in r²SCAN+rVV10 without spin, then relaxed each glass's atoms and volume at 0 K. The melts were cooled under a load, which was chosen to bring six trial glasses near their measured densities. So fast a quench leaves more disorder than a real glass has, and the composition may really crystallise or unmix.", "cell": "Number 4 of 6. One cell's values scatter about the glass's.", "atoms_in_the_cell": {"Ge": 32, "S": 24, "Se": 44}, "structure": {"method": "A learned potential's quench, last relaxed in r²SCAN+rVV10 by our DFT code.", "cubic_cell_side_angstrom": 14.178, "positions_angstrom": {"Ge": [[10.5, 9.31, 11.39], [9.53, 0.47, 3.93], [11.62, 5.27, 1.14], [9.45, 2.05, 11.2], [4.89, 12.61, 2.24], [0.14, 4.68, 13.18], [7.86, 4.82, 2.21], [4.41, 6.27, 13.35], [6.39, 3.42, 5.32], [0.18, 11.08, 0.33], [7.33, 11.11, 10.7], [1.83, 11.45, 8.15], [10.15, 4.53, 8.81], [8.95, 7.91, 7.12], [7.08, 0.26, 11.58], [4.55, 13.1, 9.95], [7.83, 7.94, 12.13], [4.42, 3.98, 7.57], [0.55, 8.83, 5.84], [2.67, 4.09, 10.84], [10.39, 1.08, 6.71], [12.82, 13.59, 8.84], [12.29, 12.92, 2.42], [12.32, 7.09, 7.49], [1.19, 7.84, 13.83], [6.42, 1.58, 2.34], [1.49, 13.64, 2.68], [12.83, 7.38, 4.06], [13.76, 2.13, 1.56], [6.77, 9.33, 5.43], [5.82, 7.94, 2.09], [1.88, 1.36, 8.37]], "S": [[5.2, 0.28, 0.99], [0.8, 5.27, 11.12], [3.1, 13.46, 8.1], [9.34, 7.41, 10.64], [12.1, 0.67, 1.27], [9.09, 4.19, 10.74], [11.84, 6.03, 5.56], [5.0, 0.85, 10.92], [8.57, 1.04, 2.02], [9.4, 10.99, 10.08], [0.2, 7.9, 7.84], [3.31, 11.73, 11.2], [1.96, 1.94, 10.49], [10.88, 2.4, 8.4], [14.03, 12.63, 3.77], [12.21, 11.33, 0.87], [8.56, 0.46, 9.92], [5.49, 1.59, 4.36], [3.78, 5.27, 9.29], [1.28, 1.67, 2.92], [7.84, 7.03, 1.92], [6.31, 12.22, 8.96], [1.12, 5.83, 0.63], [12.18, 5.29, 13.12]], "Se": [[8.53, 5.59, 7.49], [10.36, 12.42, 3.65], [6.53, 11.7, 5.5], [2.62, 2.73, 6.66], [6.8, 8.73, 7.72], [2.3, 10.43, 6.04], [11.78, 1.89, 11.7], [8.46, 4.12, 4.39], [6.98, 12.08, 3.24], [11.64, 7.48, 2.01], [12.28, 5.47, 9.2], [0.45, 2.38, 13.54], [8.9, 8.51, 4.81], [4.05, 6.5, 1.53], [3.16, 10.18, 9.63], [3.85, 3.93, 12.87], [13.43, 8.4, 12.53], [4.89, 8.56, 4.18], [9.19, 9.2, 13.55], [7.87, 1.94, 13.0], [4.86, 5.25, 5.63], [6.42, 2.71, 7.63], [0.2, 10.54, 12.2], [14.02, 0.84, 7.39], [6.63, 5.93, 12.62], [10.9, 8.9, 8.02], [5.91, 3.73, 1.48], [8.23, 0.56, 5.92], [6.19, 9.75, 0.6], [12.73, 9.62, 4.84], [3.12, 8.01, 12.4], [4.15, 10.9, 0.76], [6.09, 9.15, 11.05], [10.99, 13.1, 7.47], [11.37, 1.79, 4.68], [12.45, 13.9, 11.21], [3.36, 13.1, 3.99], [1.09, 9.28, 1.56], [1.51, 13.08, 0.37], [1.02, 7.07, 4.3], [13.79, 11.39, 8.91], [7.03, 12.38, 12.68], [13.02, 4.09, 2.65], [9.56, 4.25, 0.65]]}}, "density": {"method": "The volume that VASP's r²SCAN+rVV10 gave after the learned potential's quench.", "known_error": "It was about 4% under the measured density in 32 chalcogenide glasses and films.", "g_per_cm3": 3.83}, "thermal_conductivity": {"method": "Calculated by the harmonic theory of Allen and Feldman, in r²SCAN+rVV10 without spin, by our plane-wave PAW DFT code. That relaxed the cell's atoms again at its volume, to 0.003 eV/Å, and found its force constants by perturbation theory, at 300 eV and Γ. They were interpolated to 4×4×4 wavevectors, with the long-ranged forces of the Born charges. A mode's diffusivity sums its couplings to the others by the heat flux, and we gave that sum's delta function a Gaussian's standard deviation of 0.5 meV, which is four spacings of the lower half of the modes. The modes have Bose–Einstein statistics, and the structure is frozen at every temperature. Anharmonicity, the long free paths of sound waves, any electrons' heat and a film's interfaces are left out.", "known_error": "It usually reads low, and it failed its check on changes. For about 35 chalcogenide glasses and films at room temperature, it gave a median of about 0.75 of the measured value, and 0.6 to 1.15 for eight in ten. Most bulk selenides read about 0.7, as did Ge₂Sb₂Te₅, the best-measured film, while one laboratory's films and two Te-rich glasses mostly read high. It followed the changes among bulk Ge–Ga–Se glasses, but among like tellurides it did worse than assuming none. Other temperatures are unchecked, and many such glasses soften or crystallise below 600 K.", "at_300_k_w_per_m_k": 0.177, "along_x_y_and_z_at_300_k_w_per_m_k": [0.183, 0.203, 0.145], "by_temperature_w_per_m_k": {"100 K": 0.152, "150 K": 0.165, "200 K": 0.172, "250 K": 0.175, "300 K": 0.177, "400 K": 0.179, "500 K": 0.18, "600 K": 0.181}}, "dielectric_response": {"method": "Perturbation theory in r²SCAN+rVV10 by our DFT code, on one shifted k-point, with the ions' part from the harmonic modes at Γ. One soft mode can dominate that part in a cell.", "known_error": "These weren't checked against measurements, and defect levels in a quenched cell's gap can inflate them. In 99 chalcogenide cells the electronic constant was a median 6% above that of a method in VASP, and the static one 9%.", "electronic_dielectric_constant": 5.91, "static_dielectric_constant": 8.23, "mean_born_charges_e": {"Ge": 2.56, "S": -1.54, "Se": -1.03}}, "run_times": ["r²SCAN+rVV10 relaxation, perturbation theory with a field and Allen–Feldman sums in our DFT code (100 atoms): 1,002 s on 16 vCPUs (AMD EPYC)."]}